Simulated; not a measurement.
{"formula": "Cs2Hg3I8", "space_group": "Cm", "property": "an insulator's quasiparticle gap, as photoemission measures it", "method": {"name": "G₀W₀, starting from the crystal as relaxed in r²SCAN+rVV10", "program": "dft", "settings": {"start": "HSE06"}, "as_run": ["G₀W₀ from HSE06, by the DFT code, on the structure that r²SCAN+rVV10 relaxed in the DFT code, with the screening's full dependence on frequency and without spin–orbit coupling or phonons."], "by_quantity": ["band gap, least direct gap: G₀W₀ from HSE06"], "in_general": "One step of many-body perturbation theory corrects a starting functional's band edges for screened exchange and correlation. Excitons, phonons and spin–orbit coupling, which usually lower absorption edges, are left out. Started from r²SCAN it averaged 0.1 eV above 24 simple solids' measured gaps, and started from HSE06 0.3, scattering by 0.2. From r²SCAN, shallow filled d levels left gaps too narrow, by 1.4 eV in CuCl and 0.5 in ZnO, probably partly because our basis is incomplete. The DFT code calculates the quasiparticle levels. Our own scripts extrapolate them in plane waves and k-points, interpolate the corrections onto the crystal's denser bands, and for heavy atoms may estimate spin–orbit coupling from its effect in r²SCAN."}, "notes": ["G₀W₀ from HSE06, by the DFT code, on the structure that r²SCAN+rVV10 relaxed in the DFT code, with the screening's full dependence on frequency and without spin–orbit coupling or phonons."], "values": {"band_gap_by_G₀W₀_from_HSE06_in_eV": 3.49, "least_direct_gap_by_G₀W₀_from_HSE06_in_eV": 3.49, "excess_of_the_least_direct_gap_over_the_band_gap_by_G₀W₀_from_HSE06_in_eV": 0}, "structure": {"cell": {"a": 7.37, "b": 21.858, "c": 7.665, "beta": 110.16}, "sites": [["Cs", "4b", 0, 0.1309, 0], ["Hg", "2a", 0.2257, 0, 0.5516], ["Hg", "4b", 0.3784, 0.1942, 0.6405], ["I", "2a", 0.3204, 0, 0.9272], ["I", "2a", 0.8759, 0, 0.2753], ["I", "4b", 0.0101, 0.3067, 1.0202], ["I", "4b", 0.4606, 0.3086, 0.4961], ["I", "4b", 0.4777, 0.0943, 0.4646]], "relaxed_in": "r²SCAN+rVV10", "starting_structure": "a calculated one from the Materials Project"}, "notes_on_the_results": {"notes": ["Band gap by G₀W₀: 3.49 eV, direct, at Γ.", "In HSE06, G₀W₀'s two edge states lie 2.61 eV apart. With bare exact exchange in place of HSE06's exchange and correlation they would lie 8.1 eV apart, so screening takes back 4.6 eV. The quasiparticles' weights Z are 0.79 at the top and 0.82 at the bottom.", "Convergence: 12 k-points, with the screening and the empty bands cut off at 100 eV, give an unconverged 3.52 eV. Extrapolating the mesh, from 6 and 12 points, changes that by −0.02 eV. Extrapolating the basis, by runs with harder PAW files and cutoffs of up to 260 eV on a coarser mesh, from r²SCAN, and by a remainder that is fitted to higher cutoffs in small cells, changes it by −0.01 eV. The numerical error is about ±0.06 eV, mostly from the basis.", "Spin–orbit coupling narrows r²SCAN's gap by 0.27 eV."], "on_the_method": {"caveats": ["The numerical error is about ±0.06 eV, mostly from the basis."], "uncertainty_of_the_calculation": {"band gap": "0.06 eV"}}}, "run_times": {"this_calculation": ["G₀W₀@HSE06 quasiparticle energies with their ground state (13 atoms, 6 k-points, 1,423 bands, 100 eV screening cutoff): 1.7 min on 16 vCPUs (AMD EPYC).", "G₀W₀@HSE06 quasiparticle energies with their ground state (13 atoms, 12 k-points, 1,423 bands, 100 eV screening cutoff): 3.0 min on 60 vCPUs (AMD EPYC).", "G₀W₀@r²SCAN quasiparticle energies with their ground state, 2 runs (13 atoms, 1 k-point): 19 s (1,423 bands, 100 eV screening cutoff) and 68 s (1,523 bands, 105 eV screening cutoff) on 4 vCPUs (AMD EPYC).", "G₀W₀@r²SCAN quasiparticle energies with their ground state (13 atoms, 1 k-point, 2,896 bands, 165 eV screening cutoff): 41 s on 16 vCPUs (AMD EPYC).", "G₀W₀@r²SCAN quasiparticle energies with their ground state (13 atoms, 1 k-point, 5,625 bands, 260 eV screening cutoff): 1.8 min on 60 vCPUs (AMD EPYC).", "r²SCAN+rVV10 single point with band energies (13 atoms, 20 k-points, bands at 4 k-points): 18 s on 4 vCPUs (AMD EPYC).", "r²SCAN single point (13 atoms, 20 k-points): 12 s on 4 vCPUs (AMD EPYC).", "r²SCAN single point (13 atoms, 75 k-points): 31 s on 16 vCPUs (Intel Xeon).", "r²SCAN single point with band energies (13 atoms, 20 k-points, bands at 53 k-points): 18 s on 16 vCPUs (AMD EPYC).", "r²SCAN single point with band energies, 2 runs (13 atoms, 20 k-points): 16 s (bands at 1 k-point) and 22 s (bands at 5 k-points) on 4 vCPUs (AMD EPYC).", "r²SCAN+SOC single point with band energies (13 atoms, 20 k-points, with a search for the band edges over many further k-points): 43 s on 16 vCPUs (AMD EPYC).", "Together these used 6.0 vCPU-hours."]}}